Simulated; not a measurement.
{"formula": "UAl4", "space_group": "Imma", "property": "electric field gradients and quadrupole couplings", "method": {"name": "r²SCAN", "program": "dft", "known_error": "In our tests on 74 crystals, none a known magnet or with a U, 83 quadrupole couplings lay typically 10% from the measured ones, but small ones can be far off, and in four salts with nearly degenerate d orbitals Fe's Mössbauer splittings were mostly 1.6 to 3 times too large."}, "notes": ["The gradients are for atoms at rest. Vzz is the tensor's principal value of largest size. A coupling is the size of eQVzz/h, for the isotope's tabulated quadrupole moment Q (Stone, IAEA, INDC(NDS)-0833, 2021). A site's number counts its element's sites in the structure's order.", "Spin–orbit coupling is left out, which can move the gradients at and beside U. In our tests it moved some heavy elements' by next to nothing, and Bi's in Bi₂Se₃ by over half.", "The gradients are those of the magnetic state, whose order, uneven filling of the orbitals or slight distortion can give a site a gradient or an asymmetry that the structure's symmetry forbids. Where it makes a site's atoms differ, the largest is given. An NQR line leaves out the hyperfine field of that order, which would split it.", "The remaining notes are on the crystal's structure and ground state.", "A partly filled 5f shell has several states in r²SCAN, and a calculation can end in one that is up to 0.1 eV per atom above the lowest, with another gap and another ranking of the magnetic orders. In our tests, r²SCAN's volumes for metals with moments on uranium ran from 4% too small to 7% too large.", "DFT can miss strong correlation in the 5f bands of uranium, so the real states at the Fermi level may be quite different.", "r²SCAN can give a metal moments that are too large, or that the real one lacks, and can choose the wrong order."], "caution": "Some of these results are doubtful; see the notes after them.", "values": {"sites": {"U": {"Vzz_1e21_V_per_m2": null}, "Al1": {"Vzz_1e21_V_per_m2": 2.59, "asymmetry": 0.42, "Vzz_axis": "at 49° to its shortest bond (to Al)", "isotope": "27Al", "quadrupole_coupling_size_MHz": 9.18, "highest_NQR_line_MHz": 2.67}, "Al2": {"Vzz_1e21_V_per_m2": -1.53, "asymmetry": 0.89, "Vzz_axis": "along b (towards a neighbouring U)", "isotope": "27Al", "quadrupole_coupling_size_MHz": 5.43, "highest_NQR_line_MHz": 1.46}, "Al3": {"Vzz_1e21_V_per_m2": 0.43, "asymmetry": 0.62, "Vzz_axis": "at 68° to its shortest bond (to Al)", "isotope": "27Al", "quadrupole_coupling_size_MHz": 1.53, "highest_NQR_line_MHz": 0.43}}}, "structure": {"cell": {"a": 4.418, "b": 6.219, "c": 13.837}, "sites": [["U", "4e", 0, 0.25, 0.3917], ["Al", "4a", 0, 0, 0], ["Al", "4e", 0, 0.25, 0.6155], ["Al", "8h", 0, 0.0288, 0.8012]], "relaxed_in": "r²SCAN", "starting_structure": "a calculated one from the Materials Project"}, "ground_state": {"method": "r²SCAN", "program": "dft", "energy_above_hull_meV_per_atom": 0, "magnetic_order": "antiferromagnetic"}, "notes_on_the_results": {"notes": ["In 10²¹ V/m², Vzz comes out as −5.51 (asymmetry 0.18) at U. That isn't given as a value, since the f shell may be partly filled, and this calculation can't be relied on for which of its orbitals are filled.", "By Löwdin's projections, Al1's p orbital along the axis of Vzz holds 0.57 electrons, and the two across it 0.69 each on average; Al2's p orbital along the axis of Vzz holds 0.69 electrons, and the two across it 0.64 each on average; Al3's p orbital along the axis of Vzz holds 0.68 electrons, and the two across it 0.70 each on average. These counts move charge from anions to cations, so they compare only between sites with like neighbours, and to about 0.03 electron. In our tests an imbalance of under 0.2 electron followed the gradient poorly.", "Where the asymmetry is near 1, Vzz's sign and axis say little.", "The remaining notes are on the crystal's structure and ground state.", "The ground state's moments on uranium are the spins alone, without the orbital moments that spin–orbit coupling brings. The real moments on uranium, and their order, may be quite different, and in many such metals they vanish."]}, "run_times": {"this_property": ["r²SCAN single point with electric field gradients, 2 runs (20 atoms, spin-polarised): 56 s (240 k-points) and 1.7 min (540 k-points) on 16 vCPUs (AMD EPYC).", "r²SCAN single point (20 atoms, 240 k-points, spin-polarised): 63 s on 16 vCPUs (AMD EPYC).", "Together these used 59 vCPU-minutes."]}}